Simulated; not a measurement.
{"material": "amorphous SiO₂/largely crystalline HfO₂ with an oxide layer of 50% Nb and 50% Sc", "family": "dipole layers between amorphous silica and largely crystalline hafnia", "design": {"dopant": "Sc", "codopant": "Nb", "share": 50}, "added_cations_1e14_per_cm2": {"Nb": 3.63, "Sc": 3.63}, "method": "Learned potentials made this structure. NEP89 quenched the two films, and PET-MAD relaxed them, and then, with every mass set to 25 u, melted the middle of the stack at 5000 K, held it at 3200 K for 4.5 ps, cooled it to 1400 K in 9 ps and then to 100 K, and relaxed it. r²SCAN at 500 eV (PAW, Γ point, dipole correction) then relaxed it for up to 12 steps, towards 0.12 eV/Å. Atoms tagged 0 stayed where the potentials put them, and those tagged 2 moved as one body. The undoped stacks' and crystalline oxides' values were calculated beforehand in the DFT code, with the same PAW files. A threshold shift is the vacuum step of a blank, which is the same stack with a layer of HfO₂, less this stack's.", "check_against_measurements": "This method missed its check: for six elements, differences between mean shifts were 0.32 V off, where 0.25 was allowed and predicting no change gives 0.44. That supports a large change's direction, and not its size. The other quantities are unchecked. No measured shift was compared for Nb. Measured with Sc alone, in other stacks: −0.05 V for a whole film of its oxide, with fixed charge taken out (Adachi et al., ECS Transactions 11(4), 157, 2007).", "limits": "There is no silicon channel, gate metal or fixed charge, and the layer was put at the interface by hand. The potentials have no explicit long-range electrostatics. PET-MAD's energies favour large dipoles more than r²SCAN's do, so it probably exaggerates differences between layers. The slab's free faces can set its gap. The melt's height is fixed by an assumed volume for each oxide, which the added thickness mostly repeats.", "note": "This is one small glass. Its step scatters from glass to glass by 0.6 to 1.2 V, depending on the layer, so only the mean of many is a prediction. A state's shares are as the DFT code divides it among the atoms, and another division would give other shares.", "zero_of_the_shifts": "The blank only adds HfO₂ to HfO₂, which should shift nothing, yet its vacuum step lies 0.26 ± 0.05 V from that of the stack with no layer, for an unknown cause. So the zero of these shifts is unsure by about that much, and those from the blank were mostly more negative than the measured ones. This layer's mean shift is negative from the blank and positive from the stack with no layer, so the calculation doesn't show which way it moves a threshold.", "threshold_shift_of_all_cells_V": {"mean": -0.1, "standard_error": 0.065, "cells": 128, "mean_from_the_stack_with_no_layer": 0.164}, "r2SCAN": {"vacuum_step_hafnia_less_silica_eV": -0.838, "slab_gap_eV": 2.502, "highest_filled_state_shares": {"Si": 0.0, "O": 0.95, "Hf": 0.05, "Nb": 0.0, "Sc": 0.0}, "lowest_empty_state_shares": {"Si": 0.02, "O": 0.32, "Hf": 0.01, "Nb": 0.65, "Sc": 0.01}, "threshold_shift_V": -0.945, "largest_force_left_eV_per_angstrom": 0.062, "dopants": {"Nb": {"effective_coordination_number": 4.83, "oxygen_bond_angstrom": 1.929, "share_of_its_oxygens_on_Si": 0.45, "share_of_its_oxygens_on_Hf": 0.45}, "Sc": {"effective_coordination_number": 4.33, "oxygen_bond_angstrom": 2.059, "share_of_its_oxygens_on_Si": 0.56, "share_of_its_oxygens_on_Hf": 0.31}}, "Si_O_Si_bridges": 39, "oxygens_on_one_Si": 19, "O_O_bonds": 0}, "structure_from_the_learned_potentials": {"cell_angstrom": [10.5, 10.5, 29.0], "elements": "Si Si Si O O Si O Si O O O O O Si O Si O Si O O O Si O O Si O O O O O Si Si Si O Si Si O Si O O O O Si O Si O O O O O Si Si O O O Si Si O O O Si O O Si O O O O O O O O O O Hf O Hf Hf Hf O O Hf O O O O O O Hf Hf O Hf Hf O O Hf Hf O O Hf Hf Hf O O O Hf O Hf O Hf Hf O O O O O Hf O O Hf O O O O O O O O O O Hf O O O O O Hf O O Hf O O O Hf Nb O O O Sc O O O O O Sc Sc O O Nb O O Nb O Sc Nb O O O", "tags": "011111111000010101011101111100100011001111100111110000000001000010010111211122221121122112212122121221212111221211121122111121211211222121222221111111111111111111111111", "positions_angstrom": [[6.223, 4.49, 6.421], [6.119, 4.316, 9.547], [8.444, 2.653, 10.623], [5.056, 3.263, 10.245], [2.728, 3.11, 14.463], [1.588, 5.645, 10.577], [1.033, 4.885, 9.265], [2.628, 1.819, 13.414], [0.478, 5.473, 11.787], [4.187, 0.811, 5.77], [7.568, 8.087, 5.872], [6.368, 3.982, 7.949], [7.666, 4.291, 5.673], [1.639, 4.266, 14.746], [9.73, 7.758, 7.353], [5.042, 2.887, 11.844], [4.166, 2.169, 7.964], [7.714, 7.306, 12.327], [9.373, 4.705, 7.607], [8.682, 6.179, 13.022], [5.201, 4.253, 12.693], [9.977, 9.176, 12.596], [4.89, 8.663, 6.225], [4.103, 7.036, 13.923], [7.178, 3.426, 18.48], [4.722, 7.982, 10.659], [7.591, 7.138, 10.74], [6.588, 9.372, 10.346], [3.679, 10.112, 8.064], [10.27, 10.38, 7.081], [7.314, 10.398, 9.317], [9.988, 9.17, 8.094], [6.169, 7.696, 6.681], [6.127, 0.39, 8.246], [6.244, 7.671, 9.91], [4.264, 9.548, 11.102], [9.416, 6.224, 5.323], [9.2, 7.764, 5.818], [9.773, 3.092, 9.839], [2.615, 9.439, 11.029], [0.409, 7.976, 13.22], [8.408, 8.751, 12.676], [1.337, 8.79, 10.273], [8.571, 9.499, 8.772], [10.389, 3.931, 8.62], [4.646, 9.767, 12.678], [7.915, 1.228, 10.06], [7.468, 3.914, 10.379], [1.519, 7.217, 10.305], [6.284, 7.13, 12.998], [9.216, 4.729, 5.977], [3.746, 9.859, 6.444], [6.428, 7.874, 8.304], [5.076, 3.48, 5.815], [2.205, 9.547, 5.903], [0.645, 10.102, 5.747], [0.906, 2.618, 6.078], [0.977, 9.071, 8.714], [0.717, 1.18, 5.275], [5.672, 5.853, 9.932], [3.995, 2.358, 6.344], [5.842, 6.102, 6.382], [2.51, 2.918, 5.952], [4.596, 0.791, 8.727], [4.486, 0.465, 10.3], [0.59, 2.769, 7.698], [10.373, 3.712, 5.401], [0.028, 9.349, 11.093], [10.183, 8.895, 5.052], [10.147, 6.676, 15.447], [3.646, 2.101, 12.234], [0.168, 4.07, 14.04], [9.655, 4.651, 22.126], [6.029, 2.373, 18.867], [3.729, 1.59, 16.252], [5.301, 1.612, 14.91], [0.906, 0.516, 22.419], [6.155, 8.424, 23.516], [2.651, 3.178, 23.518], [6.155, 9.898, 22.126], [2.708, 5.945, 18.053], [9.613, 1.729, 19.93], [6.154, 1.926, 21.933], [0.88, 0.651, 20.305], [2.564, 8.192, 16.102], [4.403, 1.881, 23.891], [0.904, 1.886, 23.891], [4.486, 6.155, 19.995], [4.302, 4.652, 18.247], [9.654, 3.18, 23.518], [2.656, 9.901, 22.132], [9.668, 6.103, 19.189], [6.151, 3.176, 23.517], [9.389, 9.79, 16.153], [0.904, 7.134, 23.891], [9.658, 8.428, 23.52], [4.26, 8.755, 17.421], [2.655, 1.928, 21.932], [6.364, 4.896, 18.513], [4.404, 0.514, 22.417], [4.402, 5.762, 22.411], [6.054, 0.432, 19.299], [6.158, 7.174, 21.929], [7.969, 6.014, 20.335], [7.9, 1.881, 23.889], [8.976, 7.903, 16.538], [10.261, 2.102, 15.566], [2.544, 1.778, 19.762], [7.905, 7.131, 23.885], [0.904, 5.767, 22.415], [6.421, 6.89, 19.451], [0.9, 4.328, 23.944], [8.444, 3.366, 19.462], [0.886, 6.072, 20.243], [2.848, 0.6, 14.504], [4.403, 4.322, 23.939], [0.444, 3.085, 17.479], [0.166, 7.454, 17.883], [9.66, 1.93, 21.934], [2.655, 8.426, 23.518], [2.205, 1.895, 17.579], [1.128, 1.867, 12.847], [6.238, 5.249, 15.149], [4.581, 3.425, 16.636], [7.903, 4.324, 23.94], [4.251, 0.666, 20.233], [9.657, 9.901, 22.131], [5.757, 8.787, 18.989], [0.734, 3.008, 19.439], [6.154, 4.648, 22.126], [2.617, 7.015, 19.83], [7.903, 0.563, 20.209], [4.406, 7.129, 23.884], [2.653, 7.178, 21.931], [9.665, 7.18, 21.932], [3.492, 3.509, 19.504], [7.903, 5.763, 22.413], [2.881, 8.634, 18.866], [2.651, 4.65, 22.129], [7.904, 0.512, 22.418], [4.406, 9.571, 23.943], [7.903, 9.573, 23.943], [0.907, 9.576, 23.948], [1.449, 6.607, 16.555], [8.535, 0.917, 16.461], [1.855, 5.841, 14.408], [7.173, 0.28, 17.451], [5.14, 6.916, 17.036], [3.411, 8.901, 14.272], [9.998, 4.84, 17.772], [8.084, 7.262, 18.21], [7.399, 7.826, 15.364], [1.618, 4.378, 16.352], [9.705, 1.455, 17.901], [6.185, 0.467, 13.577], [4.609, 6.028, 12.023], [7.948, 1.43, 14.626], [7.592, 3.044, 16.904], [10.478, 6.086, 13.452], [4.479, 0.288, 17.512], [9.995, 0.041, 13.447], [5.728, 6.998, 15.074], [6.21, 1.837, 12.273], [6.289, 3.306, 15.377], [9.914, 1.918, 13.683], [4.957, 9.064, 15.403], [2.995, 5.28, 11.204], [8.909, 2.534, 12.207]]}, "structure_after_r2SCAN": {"cell_angstrom": [10.5, 10.5, 29.0], "elements": "Si Si Si O O Si O Si O O O O O Si O Si O Si O O O Si O O Si O O O O O Si Si Si O Si Si O Si O O O O Si O Si O O O O O Si Si O O O Si Si O O O Si O O Si O O O O O O O O O O Hf O Hf Hf Hf O O Hf O O O O O O Hf Hf O Hf Hf O O Hf Hf O O Hf Hf Hf O O O Hf O Hf O Hf Hf O O O O O Hf O O Hf O O O O O O O O O O Hf O O O O O Hf O O Hf O O O Hf Nb O O O Sc O O O O O Sc Sc O O Nb O O Nb O Sc Nb O O O", "tags": "011111111000010101011101111100100011001111100111110000000001000010010111211122221121122112212122121221212111221211121122111121211211222121222221111111111111111111111111", "positions_angstrom": [[6.223, 4.49, 6.421], [6.051, 4.334, 9.534], [8.376, 2.678, 10.567], [4.967, 3.332, 10.278], [2.474, 3.021, 14.341], [1.572, 5.646, 10.53], [1.056, 4.882, 9.21], [2.38, 1.767, 13.232], [0.333, 5.628, 11.606], [4.187, 0.811, 5.77], [7.568, 8.087, 5.872], [6.368, 3.982, 7.949], [7.666, 4.291, 5.673], [1.43, 4.216, 14.62], [9.73, 7.758, 7.353], [4.901, 2.834, 11.839], [4.166, 2.169, 7.964], [7.627, 7.207, 12.28], [9.373, 4.705, 7.607], [8.517, 6.003, 12.937], [5.075, 4.116, 12.853], [9.96, 9.048, 12.56], [4.89, 8.663, 6.225], [3.92, 7.052, 13.717], [6.787, 3.378, 18.146], [4.652, 8.014, 10.583], [7.52, 7.091, 10.689], [6.584, 9.366, 10.347], [3.679, 10.112, 8.064], [10.27, 10.38, 7.081], [7.309, 10.386, 9.312], [9.988, 9.17, 8.094], [6.169, 7.696, 6.681], [6.127, 0.39, 8.246], [6.189, 7.692, 9.896], [4.177, 9.546, 11.069], [9.416, 6.224, 5.323], [9.2, 7.764, 5.818], [9.737, 3.129, 9.843], [2.528, 9.478, 11.05], [0.468, 7.93, 13.216], [8.411, 8.585, 12.656], [1.332, 8.738, 10.248], [8.571, 9.499, 8.772], [10.389, 3.931, 8.62], [4.521, 9.716, 12.642], [7.89, 1.24, 10.017], [7.397, 3.933, 10.35], [1.74, 7.204, 10.208], [6.168, 7.088, 12.914], [9.216, 4.729, 5.977], [3.746, 9.859, 6.444], [6.428, 7.874, 8.304], [5.076, 3.48, 5.815], [2.205, 9.547, 5.903], [0.645, 10.102, 5.747], [0.906, 2.618, 6.078], [0.977, 9.071, 8.714], [0.717, 1.18, 5.275], [5.569, 5.856, 9.917], [3.995, 2.358, 6.344], [5.842, 6.102, 6.382], [2.51, 2.918, 5.952], [4.596, 0.791, 8.727], [4.445, 0.464, 10.289], [0.59, 2.769, 7.698], [10.373, 3.712, 5.401], [-0.039, 9.16, 11.033], [10.183, 8.895, 5.052], [9.897, 6.658, 15.269], [3.458, 2.098, 12.119], [0.012, 4.068, 13.822], [9.222, 4.568, 21.891], [5.567, 2.398, 18.576], [3.386, 1.587, 16.067], [5.026, 1.588, 14.812], [0.472, 0.433, 22.184], [5.721, 8.341, 23.281], [2.217, 3.095, 23.284], [5.721, 9.815, 21.892], [2.432, 5.843, 17.845], [9.189, 1.658, 19.709], [5.721, 1.843, 21.699], [0.441, 0.558, 20.067], [2.279, 8.137, 15.918], [3.969, 1.798, 23.656], [0.471, 1.803, 23.656], [4.121, 6.066, 19.782], [3.965, 4.49, 18.17], [9.221, 3.097, 23.284], [2.222, 9.818, 21.898], [9.265, 6.111, 19.038], [5.718, 3.093, 23.283], [9.153, 9.796, 16.093], [0.471, 7.051, 23.657], [9.224, 8.346, 23.285], [3.908, 8.773, 17.294], [2.222, 1.845, 21.698], [6.018, 4.856, 18.202], [3.971, 0.431, 22.183], [3.969, 5.68, 22.177], [5.638, 0.447, 19.119], [5.724, 7.091, 21.694], [7.514, 5.956, 20.07], [7.467, 1.798, 23.655], [8.767, 7.917, 16.396], [9.92, 2.157, 15.376], [2.107, 1.677, 19.541], [7.472, 7.048, 23.65], [0.47, 5.684, 22.181], [6.031, 6.889, 19.096], [0.467, 4.245, 23.71], [8.022, 3.256, 19.159], [0.507, 5.985, 20.027], [2.572, 0.537, 14.308], [3.97, 4.239, 23.705], [0.054, 3.088, 17.33], [-0.106, 7.409, 17.719], [9.227, 1.847, 21.7], [2.222, 8.344, 23.283], [1.826, 1.873, 17.378], [0.902, 1.856, 12.641], [5.901, 5.399, 15.18], [4.15, 3.456, 16.409], [7.469, 4.241, 23.706], [3.825, 0.605, 20.014], [9.224, 9.818, 21.897], [5.376, 8.841, 18.859], [0.328, 2.95, 19.275], [5.72, 4.565, 21.891], [2.244, 6.915, 19.614], [7.49, 0.513, 19.99], [3.972, 7.046, 23.65], [2.22, 7.095, 21.697], [9.232, 7.097, 21.698], [3.079, 3.404, 19.408], [7.47, 5.68, 22.179], [2.501, 8.553, 18.689], [2.218, 4.567, 21.895], [7.471, 0.43, 22.184], [3.973, 9.488, 23.708], [7.47, 9.49, 23.709], [0.473, 9.493, 23.714], [1.177, 6.557, 16.404], [8.155, 0.879, 16.281], [1.706, 5.782, 14.307], [6.783, 0.246, 17.247], [4.98, 7.054, 17.005], [3.056, 8.83, 14.087], [9.591, 4.836, 17.621], [7.782, 7.321, 18.02], [7.185, 7.954, 15.19], [1.257, 4.325, 16.205], [9.341, 1.442, 17.681], [5.957, 0.404, 13.552], [4.514, 5.955, 12.006], [7.788, 1.099, 14.365], [7.171, 2.971, 16.568], [10.328, 6.032, 13.338], [4.098, 0.289, 17.347], [9.98, -0.069, 13.364], [5.512, 7.158, 14.969], [6.039, 1.758, 12.212], [5.757, 3.466, 15.059], [9.701, 1.796, 13.55], [4.62, 9.04, 15.273], [2.892, 5.156, 11.266], [8.704, 2.564, 12.17]]}, "run_times": ["melt and quench of 2 cells with the learned potential PET-MAD, 64 runs (168 atoms): 2,104 to 5,550 s each on 4 vCPUs (AMD EPYC, Intel Xeon).", "r²SCAN relaxation, 128 runs (168 atoms): 101 to 1,248 s each on 16 vCPUs (AMD EPYC, Intel Xeon).", "HSE06 single point, 4 runs (168 atoms): 422 to 907 s each on 16 vCPUs (AMD EPYC, Intel Xeon)."]}